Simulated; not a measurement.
{"formula": "Nb4CoSi", "space_group": "P4/mcc", "property": "vacancy", "of": {"defect": "Co vacancy", "charge": 0}, "method": {"name": "r²SCAN supercell, relaxed in a fixed cell", "program": "dft", "known_error": "In 25 pure metals the vacancy's energy was 0.3 eV from the measured one on average and up to 1.1 eV off; no alloy or metallic compound was checked, and of magnetic compounds only two oxides, whose O vacancies were 0.3 and 0.9 eV too high."}, "notes": ["It is in a supercell of 48 atoms that repeats every 10.0 Å.", "In the compound the chemical potential of Co is at most its element's, and wherever it is lower, the vacancy costs less by as much.", "The remaining notes are on the crystal's structure and ground state.", "r²SCAN puts the magnetic metals Cr, Fe and Co too low in energy beside many of their compounds, so one that has been made can seem unstable, most of all where that element is among its competing phases."], "structure": {"cell": {"a": 6.184, "c": 4.999}, "sites": [["Nb", "8m", 0.1519, 0.3324, 0], ["Co", "2a", 0, 0, 0.25], ["Si", "2c", 0.5, 0.5, 0.25]], "relaxed_in": "r²SCAN", "starting_structure": "a calculated one from the Materials Project"}, "values": {"formation_energy_with_its_atom_put_in_its_element_eV": 2.42, "the_same_with_no_atom_moved_eV": 2.65, "element_as": "ferromagnetic fcc Co (space group Fm-3m, lower in r²SCAN than its usual form)", "change_of_net_moment_muB": 0.0}, "ground_state": {"method": "r²SCAN", "program": "dft", "energy_above_hull_meV_per_atom": 25, "magnetic_order": "none"}, "notes_on_the_results": {"notes": ["Relaxing moves the nearest atoms: 2 Co by 0.05 Å outwards; 8 Nb by 0.07 Å inwards.", "A learned potential (PET-OMat) gave DFT its first guess, and found no other low minimum by pushing the atoms around this vacancy."]}, "run_times": {"this_property": ["The learned potential PET-OMat, relaxations of a supercell with a vacancy (47 atoms, 1 defect position): 35 s on 16 vCPUs (AMD EPYC).", "r²SCAN relaxation in a fixed cell, 2 runs (3×3×3 k-mesh, 5 steps): 34 s (48 atoms) and 48 s (47 atoms) on 16 vCPUs (Intel Xeon).", "r²SCAN single point, 3 runs (47 atoms): from 35 s to 75 s (both of those: 3×3×3 k-mesh, spin-polarised) on 16 vCPUs, summing to 3.0 min.", "r²SCAN single point, 3 runs: from 12 s (12 atoms, 108 k-points) to 98 s (47 atoms, 3×3×3 k-mesh) on 4 vCPUs (Intel Xeon), summing to 2.5 min.", "Together these used 88 vCPU-minutes.", "Its runs, timed or not, include those on the perfect crystal, but not any shared ones behind its element's energy."]}}